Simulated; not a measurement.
{"formula": "Cs3BiV2O8", "space_group": "P-3m1", "property": "refractive index and optical absorption", "method": {"name": "r²SCAN with spin–orbit coupling, by independent particles, with the shift that would give HSE06's gap without the coupling, and without excitons, local fields or phonons", "program": "dft", "known_error": "In our tests it missed 15 measured gaps of compounds of Tl, Pb or Bi by 0.4 eV on average, mostly too low, and eight refractive indices were 4% too high."}, "notes": ["Each transition is smeared by 0.1 eV, which limits how well an onset is placed.", "The onsets share the error of HSE06's gap. In our tests on 35 oxides of early transition metals to which it gave over 4 eV, HSE06's gap was always wider than the measured one, mostly an edge of absorption, by 1.0 eV on average.", "The remaining notes are on the crystal's structure and ground state.", "With spin–orbit coupling a gap in r²SCAN is usually too narrow, so it needn't be nearer the real one than the gap without."], "structure": {"cell": {"a": 6.184, "c": 8.299}, "sites": [["Cs", "1a", 0, 0, 0], ["Cs", "2d", "1/3", "2/3", 0.2815], ["Bi", "1b", 0, 0, 0.5], ["V", "2d", "1/3", "2/3", 0.7301], ["O", "2d", "1/3", "2/3", 0.9293], ["O", "6i", 0.1794, 0.8206, 0.6634]], "relaxed_in": "r²SCAN", "starting_structure": "a calculated one from the Alexandria database"}, "values": {"refractive_index_at_long_wavelengths": 1.98, "electronic_permittivity": 3.9, "refractive_index_at_589_nm": 2.04, "refractive_index_at_589_nm_by_polarisation": {"across c": 2.05, "along c": 2.03}, "birefringence_at_long_wavelengths": 0.009, "birefringence_at_589_nm": 0.019, "abbe_number": 20, "onset_of_direct_absorption_at_1_per_μm_eV": 4.25, "onset_above_band_gap_eV": 0.03, "onset_of_direct_absorption_at_10_per_μm_eV": 4.25, "direct_absorption_at_589_nm_per_μm": 0, "efficiency_of_an_ideal_solar_cell_0.5_μm_thick_by_direct_absorption_percent": 0.0}, "ground_state": {"method": "r²SCAN", "program": "dft", "energy_above_hull_meV_per_atom": 0, "magnetic_order": "none"}, "notes_on_the_results": {"notes": ["Every transition is moved up by 0.93 eV, which without the coupling would make the least direct gap 4.77 eV, as in HSE06. The coupling narrows r²SCAN's least direct gap by 0.53 eV, to 3.31 eV, which the shift makes 4.25 eV. It narrows r²SCAN's band gap by 0.52 eV, and the same change turns the 4.73 eV in HSE06 into 4.21 eV.", "Up to 11 eV, the mean ε₂, smoothed by 0.1 eV, has 5 peaks, of which the lowest in energy and the most prominent are 2.6 at 4.4 eV, 4.7 at 5.7 eV, 4.9 at 7.2 eV and 3.5 at 9.0 eV.", "Without the coupling, by the same functional and shift, absorption would reach 1 per μm at 4.77 eV, which is 0.04 eV above its band gap of 4.73 eV; the index at 589 nm would be 2.02; the Abbe number would be 22.7; a film's efficiency would be 0.0%.", "HSE06's own gap with the coupling is 4.10 eV, where this spectrum takes 4.21.", "The remaining notes are on the crystal's structure and ground state.", "Without spin–orbit coupling, a wide gap in r²SCAN of an oxide of Bi is typically within about 10% of the measured edge of absorption."]}, "run_times": {"this_property": ["HSE06 single point with band energies (14 atoms, 18 k-points, bands at 4 k-points): 17 s on 16 vCPUs (AMD EPYC).", "r²SCAN+SOC single point with band energies (14 atoms, 36 k-points, with a search for the band edges over many further k-points): 15 s on 16 vCPUs (Intel Xeon).", "r²SCAN+SOC single point with independent-particle optics (14 atoms, 72 k-points, 4,608-point k-mesh for the optics, 244 bands): 24 min on 16 vCPUs (Intel Xeon).", "r²SCAN single point with independent-particle optics (14 atoms, 72 k-points, 4,608-point k-mesh for the optics, 122 bands): 53 s on 16 vCPUs (AMD EPYC).", "r²SCAN single point with independent-particle optics (14 atoms, 72 k-points, 122 bands, k·p interpolation between the k-points): 75 s on 4 vCPUs (Intel Xeon).", "Together these used 6.8 vCPU-hours."]}}